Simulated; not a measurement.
{"formula": "LiLaIn2Br6", "space_group": "P2_1/c", "property": "Bader charges", "method": {"name": "r²SCAN+rVV10, with Bader's analysis of the density", "program": "our DFT code", "known_error": "In our tests on over 100 crystals, our DFT code's and VASP's mean charges of an element differed by 0.01 e in the median, and by about 0.3 e at most, in perchlorates, where our DFT code's match a calculation with all the electrons."}, "notes": ["A Bader charge is not an oxidation state: in a salt it's usually smaller, and in an alloy it also counts how the atoms share the space.", "Our own script averages the atoms' charges, and gives any maximum of the density on a bond between two like atoms of a non-metal or metalloid to those atoms.", "The remaining notes are on the crystal's structure and ground state.", "The gap of a halide in r²SCAN+rVV10 is typically 25 to 35% too narrow, by our tests."], "values": {"mean_charges_e": {"Li": 0.92, "La": 2.0, "In": 0.75, "Br": -0.74}, "mean_basin_volumes_Å3": {"Li": 4.0, "La": 21.4, "In": 30.5, "Br": 38.5}}, "structure": {"cell": {"a": 7.39, "b": 7.94, "c": 13.055, "beta": 124.04}, "sites": [["Li", "2a", 0, 0, 0], ["La", "2d", 0.5, 0, 0.5], ["In", "4e", 0.2188, 0.0842, 0.7457], ["Br", "4e", 0.1242, 0.1965, 0.4528], ["Br", "4e", 0.2604, 0.6835, 0.4504], ["Br", "4e", 0.3465, 0.018, 0.2391]], "relaxed_in": "r²SCAN+rVV10", "starting_structure": "a calculated one from the Alexandria database"}, "ground_state": {"method": "r²SCAN+rVV10", "program": "our DFT code", "energy_above_hull_meV_per_atom": 55, "magnetic_order": "none"}, "run_times": {"this_property": ["Our DFT code, r²SCAN+rVV10 single point with Bader charges (20 atoms, 72 k-points): 28 s on 16 vCPUs (Intel Xeon)."]}}